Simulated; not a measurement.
{"material": "amorphous SiO₂/largely crystalline HfO₂ with an oxide layer of 50% Be and 50% P", "family": "dipole layers between amorphous silica and largely crystalline hafnia", "design": {"dopant": "Be", "codopant": "P", "share": 50}, "added_cations_1e14_per_cm2": {"Be": 3.63, "P": 3.63}, "method": "Learned potentials made this structure. NEP89 quenched the two films, and PET-MAD relaxed them, and then, with every mass set to 25 u, melted the middle of the stack at 5000 K, held it at 3200 K for 4.5 ps, cooled it to 1400 K in 9 ps and then to 100 K, and relaxed it. r²SCAN at 500 eV (PAW, Γ point, dipole correction) then relaxed it for up to 12 steps, towards 0.12 eV/Å. Atoms tagged 0 stayed where the potentials put them, and those tagged 2 moved as one body. The undoped stacks' and crystalline oxides' values were calculated beforehand in the DFT code, with the same PAW files. A threshold shift is the vacuum step of a blank, which is the same stack with a layer of HfO₂, less this stack's. In trials with P alone, no chain of bonds joined the silica to the hafnia in 3 of 16 cells. The shift of such a cell is that of two separate faces with the oxide between them, and not of a bonded gate stack.", "check_against_measurements": "This method missed its check: for six elements, differences between mean shifts were 0.32 V off, where 0.25 was allowed and predicting no change gives 0.44. That supports a large change's direction, and not its size. The other quantities are unchecked. No measured shift was compared for Be. No measured shift was compared for P.", "limits": "There is no silicon channel, gate metal or fixed charge, and the layer was put at the interface by hand. The potentials have no explicit long-range electrostatics. PET-MAD's energies favour large dipoles more than r²SCAN's do, so it probably exaggerates differences between layers. The slab's free faces can set its gap. The melt's height is fixed by an assumed volume for each oxide, which the added thickness mostly repeats.", "note": "This is one small glass. Its step scatters from glass to glass by 0.6 to 1.2 V, depending on the layer, so only the mean of many is a prediction. A state's shares are as the DFT code divides it among the atoms, and another division would give other shares.", "zero_of_the_shifts": "The blank only adds HfO₂ to HfO₂, which should shift nothing, yet its vacuum step lies 0.26 ± 0.05 V from that of the stack with no layer, for an unknown cause. So the zero of these shifts is unsure by about that much, and those from the blank were mostly more negative than the measured ones. This layer's mean shift is negative from the blank and positive from the stack with no layer, so the calculation doesn't show which way it moves a threshold.", "threshold_shift_of_all_cells_V": {"mean": -0.254, "standard_error": 0.106, "cells": 126, "mean_from_the_stack_with_no_layer": 0.026}, "r2SCAN": {"vacuum_step_hafnia_less_silica_eV": -0.602, "slab_gap_eV": 3.645, "highest_filled_state_shares": {"O": 0.94, "Si": 0.0, "Hf": 0.01, "Be": 0.01, "P": 0.04}, "lowest_empty_state_shares": {"O": 0.4, "Si": 0.0, "Hf": 0.6, "Be": 0.0, "P": 0.0}, "threshold_shift_V": -0.405, "largest_force_left_eV_per_angstrom": 0.087, "dopants": {"Be": {"effective_coordination_number": 2.95, "oxygen_bond_angstrom": 1.546, "share_of_its_oxygens_on_Si": 0.17, "share_of_its_oxygens_on_Hf": 0.5}, "P": {"effective_coordination_number": 3.86, "oxygen_bond_angstrom": 1.538, "share_of_its_oxygens_on_Si": 0.06, "share_of_its_oxygens_on_Hf": 0.56}}, "Si_O_Si_bridges": 47, "oxygens_on_one_Si": 2, "O_O_bonds": 0}, "structure_from_the_learned_potentials": {"cell_angstrom": [10.5, 10.5, 29.0], "elements": "O Si O Si O O O O O O Si O Si O O O O Si O Si O O O Si O O Si O O O O Si Si Si O O Si O Si O O O O O O O Si Si Si O Si O Si Si O Si O O O O Si O Si Si O O O O O O Si O O Hf O O Hf Hf Hf Hf O Hf O O Hf O Hf Hf Hf Hf O Hf O O O Hf O O Hf Hf O O O O O O O O O O O Hf Hf O O O O O Hf O Hf Hf O Hf Hf O O O Hf O O O O O O O Hf O O O O O O O Be O O O P O P Be O Be O O O O O Be O P O P O O", "tags": "0111001110100100101001000110011000001110001100011101000001111011111110112112122221121222211112211221122221221212112122212112111222211211111212111111111111111111111111", "positions_angstrom": [[3.092, 1.121, 7.594], [10.006, 8.32, 11.594], [5.252, 5.956, 9.916], [7.05, 8.956, 11.203], [2.183, 6.984, 5.803], [3.866, 6.94, 7.843], [1.894, 2.211, 9.627], [10.096, 8.016, 10.002], [2.53, 0.739, 11.705], [9.058, 6.115, 8.512], [1.47, 10.183, 11.014], [5.565, 9.463, 7.436], [1.804, 0.98, 8.559], [0.036, 5.486, 10.402], [3.583, 2.873, 5.78], [0.832, 9.074, 6.441], [9.638, 2.633, 10.051], [8.568, 6.41, 7.002], [1.938, 10.093, 9.461], [7.041, 9.083, 7.997], [3.903, 4.361, 8.077], [9.922, 6.982, 12.493], [1.005, 6.893, 8.114], [4.42, 4.039, 6.563], [9.868, 6.897, 6.112], [8.556, 8.992, 11.816], [7.004, 1.281, 11.57], [9.535, 0.22, 5.433], [8.294, 2.97, 8.063], [0.737, 2.529, 11.973], [6.085, 7.766, 11.698], [8.001, 0.454, 5.966], [0.483, 0.132, 6.168], [3.167, 1.306, 5.989], [6.786, 10.088, 5.228], [8.024, 4.979, 6.379], [2.816, 5.132, 11.55], [6.244, 5.308, 12.388], [6.841, 3.838, 12.408], [7.524, 7.674, 7.244], [7.779, 2.079, 5.787], [0.487, 0.898, 7.615], [7.091, 8.912, 9.588], [9.701, 4.346, 12.826], [7.997, 10.326, 7.495], [5.934, 3.531, 6.769], [3.774, 6.914, 6.199], [8.1, 2.891, 9.672], [2.218, 2.262, 11.217], [1.032, 8.906, 11.91], [7.532, 3.424, 6.711], [3.911, 6.137, 12.168], [3.947, 5.738, 8.95], [5.308, 9.598, 5.839], [4.627, 8.132, 5.487], [0.841, 7.464, 6.59], [4.285, 0.281, 5.421], [7.176, 1.573, 9.971], [6.393, 10.325, 11.757], [10.481, 0.351, 10.92], [9.89, 1.765, 11.359], [4.343, 5.45, 5.735], [10.378, 6.616, 9.254], [5.392, 6.337, 11.509], [7.613, 3.923, 10.888], [1.464, 5.204, 12.452], [3.162, 3.514, 11.574], [2.695, 5.605, 9.995], [8.53, 1.533, 12.212], [1.712, 0.873, 5.356], [10.386, 5.533, 12.016], [6.058, 2.414, 12.231], [3.836, 3.09, 21.765], [6.484, 8.395, 18.532], [2.664, 4.795, 20.118], [9.036, 8.336, 23.72], [1.564, 8.23, 18.137], [10.333, 3.085, 23.348], [2.422, 8.338, 22.247], [5.085, 3.086, 23.349], [6.557, 10.086, 21.958], [7.229, 1.477, 18.049], [9.285, 1.106, 18.1], [9.085, 6.585, 21.762], [0.848, 1.045, 17.744], [9.036, 1.338, 23.72], [10.333, 6.585, 23.348], [10.334, 10.085, 23.349], [7.67, 1.336, 22.244], [9.387, 6.563, 19.682], [3.37, 1.376, 19.997], [4.054, 3.248, 19.643], [7.893, 8.347, 20.073], [9.085, 10.084, 21.762], [3.787, 8.339, 23.723], [6.791, 4.729, 18.644], [4.571, 9.497, 15.412], [3.787, 4.842, 23.724], [2.421, 4.839, 22.248], [4.08, 6.612, 19.66], [2.664, 6.501, 18.228], [0.977, 4.836, 23.77], [3.787, 1.339, 23.722], [9.036, 4.837, 23.721], [1.308, 6.588, 21.959], [7.897, 5.1, 20.214], [9.087, 3.086, 21.761], [6.23, 8.335, 23.768], [0.932, 2.863, 18.582], [6.558, 3.085, 21.959], [8.131, 9.457, 17.701], [5.084, 10.085, 23.349], [1.467, 4.848, 18.289], [0.253, 0.914, 19.936], [6.229, 1.335, 23.771], [5.242, 8.279, 20.077], [1.307, 3.086, 21.96], [1.308, 10.088, 21.96], [7.671, 4.836, 22.244], [5.237, 4.916, 19.988], [2.42, 1.337, 22.248], [9.288, 10.07, 19.66], [2.275, 10.195, 18.288], [7.67, 8.336, 22.245], [3.947, 9.991, 19.524], [8.148, 6.482, 18.043], [3.434, 3.862, 17.806], [3.836, 10.087, 21.764], [5.084, 6.585, 23.348], [6.557, 6.585, 21.957], [3.836, 6.589, 21.764], [5.823, 2.818, 18.685], [8.756, 10.315, 15.381], [0.978, 8.336, 23.772], [1.085, 4.326, 16.326], [7.958, 1.275, 20.118], [9.672, 2.79, 19.676], [5.869, 10.451, 18.655], [10.463, 8.379, 19.585], [0.978, 1.335, 23.772], [0.16, 6.55, 17.799], [6.229, 4.835, 23.77], [8.281, 3.346, 18.32], [2.681, 8.317, 20.035], [0.582, 3.661, 13.126], [9.101, 7.855, 16.001], [10.43, 4.822, 19.718], [2.418, 8.306, 16.246], [3.961, 8.406, 16.186], [6.901, 2.289, 16.162], [1.193, 2.933, 15.683], [5.372, 6.071, 16.588], [2.401, 2.124, 16.314], [9.312, 6.78, 17.049], [6.334, 4.773, 16.357], [4.352, 8.576, 17.763], [5.648, 6.47, 18.093], [1.467, 3.132, 14.215], [6.969, 3.731, 14.117], [3.654, 3.061, 16.51], [4.716, 3.206, 15.363], [6.222, 3.457, 15.462], [0.046, 2.001, 16.019], [9.127, 9.339, 16.399], [0.041, 9.566, 17.121], [4.528, 6.989, 15.796]]}, "structure_after_r2SCAN": {"cell_angstrom": [10.5, 10.5, 29.0], "elements": "O Si O Si O O O O O O Si O Si O O O O Si O Si O O O Si O O Si O O O O Si Si Si O O Si O Si O O O O O O O Si Si Si O Si O Si Si O Si O O O O Si O Si Si O O O O O O Si O O Hf O O Hf Hf Hf Hf O Hf O O Hf O Hf Hf Hf Hf O Hf O O O Hf O O Hf Hf O O O O O O O O O O O Hf Hf O O O O O Hf O Hf Hf O Hf Hf O O O Hf O O O O O O O Hf O O O O O O O Be O O O P O P Be O Be O O O O O Be O P O P O O", "tags": "0111001110100100101001000110011000001110001100011101000001111011111110112112122221121222211112211221122221221212112122212112111222211211111212111111111111111111111111", "positions_angstrom": [[3.092, 1.121, 7.594], [10.043, 8.315, 11.586], [5.289, 5.939, 9.882], [7.086, 9.002, 11.209], [2.183, 6.984, 5.803], [3.866, 6.94, 7.843], [1.912, 2.2, 9.629], [10.088, 8.006, 9.992], [2.621, 0.711, 11.665], [9.058, 6.115, 8.512], [1.542, 10.145, 11.011], [5.565, 9.463, 7.436], [1.804, 0.98, 8.559], [0.072, 5.474, 10.4], [3.583, 2.873, 5.78], [0.832, 9.074, 6.441], [9.734, 2.528, 10.025], [8.568, 6.41, 7.002], [1.952, 10.084, 9.437], [7.041, 9.083, 7.997], [3.903, 4.361, 8.077], [9.941, 6.97, 12.472], [1.005, 6.893, 8.114], [4.42, 4.039, 6.563], [9.868, 6.897, 6.112], [8.595, 9.005, 11.812], [7.068, 1.33, 11.614], [9.535, 0.22, 5.433], [8.294, 2.97, 8.063], [0.827, 2.488, 12.012], [6.108, 7.804, 11.648], [8.001, 0.454, 5.966], [0.483, 0.132, 6.168], [3.167, 1.306, 5.989], [6.786, 10.088, 5.228], [8.024, 4.979, 6.379], [2.922, 5.14, 11.541], [6.428, 5.358, 12.32], [7.1, 3.921, 12.332], [7.524, 7.674, 7.244], [7.779, 2.079, 5.787], [0.487, 0.898, 7.615], [7.114, 8.96, 9.586], [9.922, 4.339, 12.867], [7.997, 10.326, 7.495], [5.934, 3.531, 6.769], [3.774, 6.914, 6.199], [8.208, 2.869, 9.665], [2.29, 2.241, 11.208], [1.111, 8.833, 11.853], [7.532, 3.424, 6.711], [4.052, 6.088, 12.17], [3.947, 5.738, 8.95], [5.308, 9.598, 5.839], [4.627, 8.132, 5.487], [0.841, 7.464, 6.59], [4.285, 0.281, 5.421], [7.224, 1.616, 10.009], [6.44, 10.377, 11.773], [10.552, 0.308, 10.986], [9.976, 1.734, 11.389], [4.343, 5.45, 5.735], [10.383, 6.604, 9.259], [5.495, 6.338, 11.471], [7.83, 3.98, 10.831], [1.597, 5.333, 12.42], [3.225, 3.514, 11.506], [2.728, 5.649, 10.006], [8.608, 1.543, 12.225], [1.712, 0.873, 5.356], [10.512, 5.547, 12.026], [6.211, 2.546, 12.253], [4.997, 3.279, 21.615], [7.607, 8.584, 18.339], [3.804, 4.986, 19.968], [10.198, 8.526, 23.569], [2.704, 8.417, 17.955], [11.494, 3.274, 23.198], [3.583, 8.527, 22.097], [6.246, 3.275, 23.199], [7.718, 10.275, 21.807], [8.325, 1.68, 17.894], [10.34, 1.217, 17.958], [10.247, 6.774, 21.612], [1.899, 1.22, 17.588], [10.197, 1.528, 23.569], [11.494, 6.774, 23.197], [11.496, 10.274, 23.198], [8.831, 1.525, 22.094], [10.508, 6.756, 19.522], [4.52, 1.552, 19.848], [5.183, 3.423, 19.497], [9.024, 8.522, 19.902], [10.246, 10.274, 21.612], [4.948, 8.528, 23.573], [7.917, 4.929, 18.475], [5.554, 9.748, 15.07], [4.948, 5.032, 23.574], [3.582, 5.028, 22.098], [5.206, 6.784, 19.521], [3.818, 6.677, 18.062], [2.139, 5.025, 23.62], [4.948, 1.528, 23.572], [10.198, 5.026, 23.57], [2.469, 6.777, 21.809], [9.024, 5.288, 20.049], [10.248, 3.275, 21.611], [7.391, 8.524, 23.618], [1.998, 3.047, 18.429], [7.72, 3.274, 21.809], [9.253, 9.548, 17.439], [6.246, 10.274, 23.199], [2.572, 5.029, 18.164], [1.368, 1.077, 19.744], [7.39, 1.525, 23.62], [6.361, 8.466, 19.873], [2.469, 3.275, 21.81], [2.469, 10.277, 21.809], [8.832, 5.025, 22.094], [6.37, 5.107, 19.81], [3.581, 1.526, 22.098], [10.396, 10.23, 19.518], [3.394, 10.398, 18.111], [8.831, 8.526, 22.094], [5.077, 10.182, 19.339], [9.282, 6.62, 17.853], [4.431, 3.933, 17.682], [4.997, 10.276, 21.614], [6.245, 6.774, 23.198], [7.718, 6.774, 21.807], [4.998, 6.778, 21.614], [6.934, 3.015, 18.538], [9.944, 10.392, 15.112], [2.14, 8.525, 23.622], [2.113, 4.556, 16.181], [9.091, 1.492, 19.981], [10.766, 2.976, 19.536], [7.047, 10.652, 18.538], [11.588, 8.572, 19.421], [2.14, 1.524, 23.622], [1.296, 6.739, 17.666], [7.39, 5.024, 23.62], [9.392, 3.524, 18.157], [3.827, 8.513, 19.849], [0.774, 3.641, 13.152], [10.306, 7.964, 15.796], [11.551, 5.014, 19.588], [3.553, 8.482, 16.089], [5.086, 8.663, 15.938], [7.874, 2.47, 15.998], [2.01, 3.166, 15.539], [6.443, 6.294, 16.415], [3.262, 2.314, 16.02], [10.464, 6.922, 16.878], [7.273, 4.918, 16.193], [5.562, 8.902, 17.48], [6.748, 6.681, 17.912], [1.975, 3.333, 14.041], [7.624, 3.851, 13.916], [4.52, 3.185, 16.362], [5.599, 3.302, 15.289], [7.085, 3.593, 15.351], [0.886, 2.286, 16.023], [10.28, 9.452, 16.176], [1.17, 9.735, 16.928], [5.706, 7.261, 15.573]]}, "run_times": ["melt and quench of 2 cells with the learned potential PET-MAD, 64 runs (166 atoms): 2,256 to 5,092 s each on 4 vCPUs (AMD EPYC, Intel Xeon).", "r²SCAN relaxation, 126 runs (166 atoms): 120 to 810 s each on 16 vCPUs (AMD EPYC, Intel Xeon).", "HSE06 single point, 4 runs (166 atoms): 592 to 668 s each on 16 vCPUs (AMD EPYC, Intel Xeon)."]}